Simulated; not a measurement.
{"formula": "CoNiRhIr", "space_group": "R3m", "property": "magnetocrystalline anisotropy and orbital moments", "method": {"name": "r²SCAN with spin–orbit coupling, in the projected form, by second variation, summed by tetrahedra", "program": "dft", "known_error": "On 20 ferromagnetic metals in our tests, given their measured structures and orders, it had the measured easy direction for 16 and the anisotropy constant within a factor of two for 10, but another order can reverse its sign. r²SCAN has no unique form for spins that can tilt. On 60 random magnets with small cells, in the DFT code but with smearing, older PAW data and coarser k-meshes, the spin–orbit part in its multicollinear form, which we trust less, differed from the projected form's by a median of 21%, and had the other sign for 6. In the projected form, second variation came within 10% of self-consistent runs for 56 of the 58 of those that had both."}, "notes": ["With so heavy an element, second variation can be a third off a self-consistent result.", "The anisotropy is for 0 K, and includes the dipolar energy. We haven't tested the orbital moments against measurements.", "The remaining notes are on the crystal's structure and ground state.", "r²SCAN puts the magnetic metals Cr, Fe and Co too low in energy beside many of their compounds, so one that has been made can seem unstable, most of all where that element is among its competing phases.", "r²SCAN can give a metal moments that are too large, or that the real one lacks, and can choose the wrong order."], "values": {"anisotropy_constant_MJ_per_m3": 3.34, "anisotropy_energy_meV_per_magnetic_atom": 0.53, "easy_axis": "c", "direction_is_clear_of_the_k_point_error": true, "orbital_moments_μB": {"spins along c": {"Co": 0.097, "Ni": 0.062, "Rh": 0.021, "Ir": 0.018}, "spins along a": {"Co": 0.077, "Ni": 0.055, "Rh": 0.035, "Ir": 0.04}}}, "structure": {"cell": {"a": 2.642, "c": 25.021}, "sites": [["Co", "3a", 0, 0, 0], ["Ni", "3a", 0, 0, 0.2566], ["Rh", "3a", 0, 0, 0.84], ["Ir", "3a", 0, 0, 0.416]], "relaxed_in": "r²SCAN", "starting_structure": "a calculated one from the Alexandria database"}, "ground_state": {"method": "r²SCAN", "program": "dft", "energy_above_hull_meV_per_atom": 77, "magnetic_order": "antiferromagnetic"}, "notes_on_the_results": {"notes": ["In the calculated order, spins are parallel out to 6.40 Å, and opposed in all of the Co–Ni pairs at 6.42 Å and in none at 6.92 Å. The real crystal's pattern can be another.", "Spin–orbit coupling is added to the collinear state by second variation. In r²SCAN the spin moments within atomic spheres are Co ±2.11, Ni ±0.96, Rh ±0.46, Ir ±0.25 μB. The magnetic atoms are taken to be those of Co and Ni.", "The easy axis is c. Spins at right angles to it, along a, cost 0.53 meV per magnetic atom more, so K = 3.34 MJ/m³, to within about 0.14 from the k-points and how they are summed.", "In meV per magnetic atom, the energy along a less that along c is made of +0.62 from spin–orbit coupling in second variation with smearing, −0.03 from removing the smearing and −0.06 from the dipolar fields between the atoms (without a sample's shape). Half the change in each element's spin–orbit energy is Co −0.01, Ni +0.05, Rh +0.21, Ir +0.33. That splits what two elements cause together equally between them, and would add up to the first part if second order were exact.", "Orbital moments are means over a site's atoms, projected on orthogonalised (Löwdin) atomic orbitals, in second variation, and positive where parallel to the atom's spin.", "The dipolar part is summed over the spin density of the run without spin–orbit coupling. It leaves out each atom's field on itself, taking an atom to be all the points that lie nearest to it.", "In its projected form, r²SCAN sees the spin density only along the direction that is being tested, so a tilt of the spins away from that direction has no exchange field.", "The finest k-mesh has 10,584 points. The directions' energies are summed on it by tetrahedra, which have no smearing but converge more slowly with the k-mesh. The density, the spin and orbital moments and the elements' shares have a Gaussian smearing of 0.1 eV. The PAW data and the cutoff, of 627 eV, are the defaults of the DFT code."]}, "run_times": {"this_property": ["r²SCAN single point (8 atoms, 392 k-points, spin-polarised): 19 s on 4 vCPUs (Intel Xeon).", "NumPy and SciPy, dipolar sum over the spin density: 3 s on 4 vCPUs (Intel Xeon).", "r²SCAN single point with force-theorem magnetic anisotropy, continued from the converged state, 3 runs (8 atoms, 392 k-points, spin-polarised): from 86 s to 15 min (10,584-point k-mesh for the non-self-consistent bands) on 4 vCPUs (Intel Xeon), summing to 21 min.", "Together these used 86 vCPU-minutes."]}}